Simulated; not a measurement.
{"formula": "CsEuP4O12", "space_group": "P2_1/c", "property": "band gap", "method": {"name": "HSE06, without phonons or spin–orbit coupling", "program": "dft", "known_error": "We have no test on trivalent europium, whose empty 4f level may set the gap, and in our tests on three chalcogenides of divalent europium, whose gaps start from 4f levels, HSE06 was 1 to 1.5 eV narrower than the measured gap."}, "notes": ["HSE06 with spin–orbit coupling isn't set up here for magnets.", "Spin–orbit coupling, which is left out, splits a partly filled f shell, and may change this gap markedly.", "Coordinates of k are in the reciprocal axes of the conventional cell.", "The remaining notes are on the crystal's structure and ground state.", "r²SCAN puts Eu's filled 4f levels too high, which narrows the gap of a compound of divalent Eu or closes it, and its volume can be 5% too small. It also binds trivalent Eu too weakly, by about 0.6 eV for each Eu atom beyond its usual error, in our test against measurement.", "r²SCAN can choose the wrong magnetic order, or give one to a crystal that really has none."], "caution": "The crystal's structure or ground state is in some doubt; see the notes after the results.", "values": {"band_gap_eV": 3.66, "gap_type": "direct", "valence_top_at": "Γ", "conduction_bottom_at": "Γ", "least_direct_gap_eV": 3.66, "band_gap_with_spin_orbit_eV": null}, "structure": {"cell": {"a": 10.412, "b": 8.983, "c": 12.955, "beta": 123.75}, "sites": [["Cs", "4e", 0.2241, 0.0621, 0.0408], ["Eu", "4e", 0.3172, 0.7255, 0.8182], ["P", "4e", 0.0312, 0.0283, 0.2851], ["P", "4e", 0.1999, 0.6058, 0.0259], ["P", "4e", 0.3258, 0.1744, 0.3667], ["P", "4e", 0.3857, 0.0931, 0.7413], ["O", "4e", 0.0436, 0.5432, 0.9046], ["O", "4e", 0.0767, 0.5819, 0.7247], ["O", "4e", 0.1242, 0.5968, 0.2939], ["O", "4e", 0.1594, 0.1583, 0.3467], ["O", "4e", 0.1627, 0.7085, 0.096], ["O", "4e", 0.2666, 0.0496, 0.5991], ["O", "4e", 0.2787, 0.2075, 0.757], ["O", "4e", 0.3001, 0.6624, 0.9861], ["O", "4e", 0.3707, 0.0332, 0.3346], ["O", "4e", 0.4209, 0.5388, 0.3225], ["O", "4e", 0.4287, 0.2457, 0.4897], ["O", "4e", 0.4832, 0.6773, 0.7459]], "relaxed_in": "r²SCAN", "starting_structure": "a measured one from the Crystallography Open Database"}, "ground_state": {"method": "r²SCAN", "program": "dft", "energy_above_hull_meV_per_atom": 0, "band_gap_eV": 0.72, "magnetic_order": "ferromagnetic", "kind_of_order_is_decided_in_this_method": false}, "notes_on_the_results": {"notes": ["Both edges belong to the majority spin.", "The conduction bands are as low at the zone-boundary point k = (0.5, 0, 0), to within 0.01 eV.", "The remaining notes are on the crystal's structure and ground state.", "Its Eu has a moment of about 6 μB, which marks it as trivalent, or nearly so. The real trivalent ion has no moment in its ground state, since its orbital moment, which is left out here, cancels its spin. r²SCAN also puts its one empty majority-spin 4f level at or just above the Fermi level, which closes any real gap or makes it far too narrow.", "The magnetic order is undecided, since the lowest states are too close to rank with confidence."]}, "run_times": {"this_property": ["HSE06 single point with band energies (72 atoms, 6 k-points, bands at 6 k-points, spin-polarised): 3.3 min on 32 vCPUs (Intel Xeon)."]}}